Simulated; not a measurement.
{"formula": "NaIO2F2", "space_group": "Cmcm", "property": "spin–orbit splittings at the band edges", "method": {"name": "r²SCAN with spin–orbit coupling", "program": "dft", "known_error": "In our tests on 11 semiconductors with no atom heavier than tellurium, r²SCAN's split-off energies were typically 5% under the measured ones (in Carrier and Wei, arXiv:cond-mat/0403409), while its gaps are usually too narrow, and its spin splittings have had only one test against measurement (Sakano et al., arXiv:1205.3005)."}, "notes": ["The bands, and so the gap, were made self-consistent with spin–orbit coupling, with no atom moved.", "The crystal has an inversion, which with time reversal keeps every level twofold, so no band's spins are split.", "Coordinates of k are in the reciprocal axes of the conventional cell.", "The remaining notes are on the crystal's structure and ground state.", "The gap of a halide in r²SCAN is typically 25 to 35% too narrow, by our tests."], "values": {"r²SCAN_gap_without_the_coupling_eV": 4.98, "r²SCAN_gap_with_the_coupling_eV": 4.9, "valence_top_at": "near k = (0.5, 0.5, 0.38)", "conduction_bottom_at": "near k = (0.52, 0.19, 0)", "valence_spin_splitting_meV": 0, "valence_spin_splitting_coefficient_α_eV_Å": 0, "conduction_spin_splitting_meV": 0, "conduction_spin_splitting_coefficient_α_eV_Å": 0}, "structure": {"cell": {"a": 6.965, "b": 7.29, "c": 7.343}, "sites": [["Na", "4a", 0, 0, 0], ["I", "4c", 0, 0.464, 0.25], ["O", "8f", 0, 0.3112, 0.0606], ["F", "8g", 0.2073, 0.9642, 0.25]], "relaxed_in": "r²SCAN", "starting_structure": "a measured one from the Crystallography Open Database"}, "ground_state": {"method": "r²SCAN", "program": "dft", "energy_above_hull_meV_per_atom": 0, "magnetic_order": "none"}, "notes_on_the_results": {"notes": ["Without the coupling, neither edge is a threefold level that lies clear of the other bands, so no split-off energy is given."]}, "run_times": {"this_property": ["r²SCAN+SOC single point with band energies (12 atoms, 75 k-points, with a search for the band edges over many further k-points): 13 s on 16 vCPUs (AMD EPYC)."]}}